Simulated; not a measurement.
{"formula": "Rb4CuSi2O7", "space_group": "P-1", "property": "magnetic ordering temperature, exchange couplings and magnons", "method": {"name": "r²SCAN+U (U = 3 eV on Cu) fit to collinear orders' energies, with a classical Monte Carlo", "program": "The DFT code and UppASD 6.0.2", "known_error": "Our tests had too few crystals with such spins to give its error."}, "notes": ["The couplings are from the energies of collinear orders, with the relaxed crystal held. 14 runs were made, in cells of up to 28 atoms. The k-meshes have 18 to 27 points.", "They are fitted to E = −Σ J e·e over pairs of unit vectors, so a positive J favours parallel spins. There are 7 couplings, out to 8.6 Å, which take in those of longer bonds. They have as many terms as there are energies, so nothing tests the fit.", "The magnons are from linear spin-wave theory without anisotropy.", "Without a U, this fit gave KCuF₃ five times its measured temperature, so with spins on Cu its temperatures may be far too high.", "The Curie–Weiss temperature is much rougher than an ordering temperature, and can have the wrong sign where couplings compete.", "A coupling's neighbours are the number of such pairs that an atom of its first site has, on average.", "With the same couplings, quantum spins S would have mean-field and Curie–Weiss temperatures (S + 1)/S times as large as these classical ones.", "With a U the couplings and magnons may still be too strong. Classical spins order too low, which can hide that in the temperature.", "The remaining notes are on the crystal's structure and ground state.", "In our tests on ten oxides and oxychlorides of divalent Cu, the gap in r²SCAN with a U missed measured ones by 0.4 eV on average, and was from 1.0 too narrow to 0.4 too wide.", "r²SCAN+U can choose the wrong magnetic order, or give one to a crystal that really has none."], "caution": "Some of these results are doubtful; see the notes after them.", "structure": {"cell": {"a": 6.283, "b": 7.119, "c": 7.154, "alpha": 114.49, "beta": 100.52, "gamma": 107.75}, "sites": [["Rb", "2i", 0.1809, 0.4211, 0.7792], ["Rb", "2i", 0.4345, 0.9564, 0.723], ["Cu", "1a", 0, 0, 0], ["Si", "2i", 0.2825, 0.4203, 0.2751], ["O", "1h", 0.5, 0.5, 0.5], ["O", "2i", 0.0251, 0.2605, 0.2676], ["O", "2i", 0.2952, 0.6419, 0.2626], ["O", "2i", 0.3136, 0.2299, 0.0641]], "relaxed_in": "r²SCAN+U (U = 3 eV on Cu)", "starting_structure": "a calculated one from the Materials Project"}, "values": {"neel_temperature_K": 0.97, "mean_field_temperature_K": 2.3, "curie_weiss_temperature_K": -2.5, "model_keeps_the_order": true, "magnon_bandwidth_meV": 1.2, "fastest_magnon_speed_km_per_s": 1.4, "slowest_magnon_speed_km_per_s": 0.09, "mean_spins_with_what_they_induce_μB": {"Cu": 1.0}, "chief_couplings": [{"pair": "Cu–Cu", "distance_Å": 6.28, "neighbours": 2, "spins": "parallel", "J_meV": -0.02}, {"pair": "Cu–Cu", "distance_Å": 7.12, "neighbours": 2, "spins": "opposed", "J_meV": 0.0}, {"pair": "Cu–Cu", "distance_Å": 7.15, "neighbours": 2, "spins": "parallel", "J_meV": 0.0}, {"pair": "Cu–Cu", "distance_Å": 7.45, "neighbours": 2, "spins": "opposed", "J_meV": -0.07}, {"pair": "Cu–Cu", "distance_Å": 7.72, "neighbours": 2, "spins": "opposed", "J_meV": -0.24}, {"pair": "Cu–Cu", "distance_Å": 7.93, "neighbours": 2, "spins": "opposed", "J_meV": 0.0}, {"pair": "Cu–Cu", "distance_Å": 8.62, "neighbours": 2, "spins": "parallel", "J_meV": 0.0}]}, "ground_state": {"method": "r²SCAN+U", "program": "dft", "energy_above_hull_meV_per_atom": 0, "magnetic_order": "antiferromagnetic"}, "notes_on_the_results": {"notes": ["All of one atom's couplings add up to: Cu +0.59 meV. In such a sum each counts as positive where it favours this order. In the model, parallel spins lie 0.62 meV per spin above this order, with the structure held.", "In the model this order is stable against every small turn, so no spiral, canting or other order lies lower.", "In one direction its order has next to no stiffness, since its layers or chains are hardly coupled or since couplings cancel, and a lone layer or chain of such spins never quite orders. So the Monte Carlo's figure is only an estimate: the temperature at which the order spreads across the finite sample that was simulated, or across one of its layers. Whether and where the real crystal orders would depend on its anisotropy and on quantum fluctuations, which are left out."]}, "run_times": {"this_property": ["r²SCAN+U single point, 14 runs (28 atoms, spin-polarised): from 9 s (18 k-points) to 20 s (3×3×3 k-mesh) on 16 vCPUs (AMD EPYC), summing to 3.1 min.", "UppASD, classical Heisenberg Monte Carlo temperature scan with the model's ground state and spin waves (2 spins and 14 couplings per cell, supercells of some thousands of spins): 49 s on 16 vCPUs (AMD EPYC).", "Together these used 63 vCPU-minutes."]}}